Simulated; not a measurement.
{"formula": "Na9Sn4", "space_group": "P6_3/mmc", "property": "plasma frequency and Fermi velocity", "method": {"name": "r²SCAN", "program": "The DFT code and BoltzTraP2 26.3.1", "known_error": "In our tests on 28 metals, its plasma frequencies missed the measured ones by 13% in the median and were mostly too high, most of all in the magnets Fe and FeSn, at 1.7 and 2.6 times the measured."}, "notes": ["BoltzTraP2 interpolated the bands from 1125 irreducible k-points. The sums over the Fermi surface are at 300 K, without spin–orbit coupling. The plasma frequency is Drude's, unscreened. All electrons are taken to have one mean free path λ, which isn't calculated. Correlations that make electrons heavier are left out."], "structure": {"cell": {"a": 5.392, "c": 28.832}, "sites": [["Na", "2c", "1/3", "2/3", 0.25], ["Na", "4e", 0, 0, 0.1799], ["Na", "4f", "1/3", "2/3", 0.0179], ["Na", "4f", "1/3", "2/3", 0.1337], ["Na", "4f", "1/3", "2/3", 0.5927], ["Sn", "4e", 0, 0, 0.0513], ["Sn", "4f", "1/3", "2/3", 0.7013]], "relaxed_in": "r²SCAN", "starting_structure": "a calculated one from the Materials Project"}, "values": {"plasma_frequency_eV": 2.75, "rms_fermi_velocity_1e5_m_per_s": 5.18, "resistivity_times_mean_free_path_1e-16_ohm_m2": 34.9, "lowest_plasma_frequency_eV": 1.46, "highest_plasma_frequency_eV": 3.21, "resistivity_times_mean_free_path_along_best_axis_1e-16_ohm_m2": 26.1, "resistivity_times_mean_free_path_along_worst_axis_1e-16_ohm_m2": 108}, "ground_state": {"method": "r²SCAN", "program": "dft", "energy_above_hull_meV_per_atom": 0, "magnetic_order": "none"}, "notes_on_the_results": {"notes": ["The plasma frequency is 3.21 eV in the ab plane and 1.46 along c, with a root mean square of 2.75. On their own k-mesh, these sums have 0.30 states per eV and atom at the Fermi level.", "The resistivity times λ is 26.1 × 10⁻¹⁶ Ω m² in the ab plane and 108 along c, with a harmonic mean of 34.9."]}, "run_times": {"this_property": ["r²SCAN single point with band energies, 11 runs (26 atoms, 128 k-points): from 17 s (bands at 24 k-points) to 2.8 min (bands at 1,125 k-points) on 16 vCPUs (AMD EPYC), summing to 13 min.", "BoltzTraP2, band interpolation and Boltzmann transport, 6 runs (26 atoms, 8 bands): from 2 s (99 irreducible k-points) to 13 s (1,125 irreducible k-points) on 4 vCPUs (AMD EPYC), summing to 31 s.", "Together these used 3.6 vCPU-hours."]}}